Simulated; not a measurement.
{"formula": "InSe", "space_group": "P6_3/mmc", "property": "point defect", "of": {"defect": "As on Se's site"}, "method": {"name": "r²SCAN+rVV10 supercell at one k-point, searched from several starting structures in PBEsol, corrected for its size, and set against HSE06's band edges", "program": "VASP 6.6.1, with our DFT code for the band edges and the permittivity, and pydefect 0.10.1 for the correction", "known_error": "Twenty-four acceptors' levels were 0.26 eV from measured ones on average, and mostly too deep; formation energies were 0.5 eV off for Schottky and Frenkel pairs, nearly all in halides, and a like calculation of neutral oxygen vacancies was 0.8 eV off."}, "notes": ["Charges from +1 to −1 were calculated, in a supercell of 56 atoms whose images lie 10.6 Å apart. There, at one mean-value k-point, away from Γ, VASP relaxed seven defect structures with PBEsol, and then, with r²SCAN+rVV10, the best at each charge that the defect held. A relaxation stops, often at its first step in the second functional, once it is predicted to gain under 4 meV more in the first or 8 meV in the second, and that gain is counted. One that runs out of steps may have up to 50 meV left. The size correction (after Kumagai and Oba) uses a static permittivity of 7.4 to 10.5 by axis.", "Only the nearest neighbours are listed, so longer bonds may be left out."], "caution": "Some of these results are doubtful; see the notes after them.", "values": {"host_band_gap_eV": 1.2, "stable_charges": [0, -1], "transition_levels": [{"charges": "0/-1", "above_valence_band_eV": 0.04, "below_conduction_band_eV": 1.16, "kind": "shallow acceptor"}], "formation_energy_with_fermi_level_at_valence_band_top_eV": {"0": 1.38, "-1": 1.42}, "formation_energy_with_fermi_level_in_mid_gap_eV": 0.82, "growth_for_these_energies": {"favours_the_defect": "most", "chemical_potentials_from_elements_at_0_K_eV": {"As": -0.14, "Se": -0.73}, "in_equilibrium_with": ["solid InAs from the Materials Project"]}}, "structure": {"cell": {"a": 4.017, "c": 16.931}, "sites": [["In", "4f", "1/3", "2/3", 0.1677], ["Se", "4f", "1/3", "2/3", 0.5928]], "relaxed_in": "r²SCAN+rVV10", "starting_structure": "a calculated one from the Materials Project"}, "ground_state": {"method": "r²SCAN+rVV10", "program": "our DFT code", "energy_above_hull_meV_per_atom": 0, "magnetic_order": "none"}, "notes_on_the_results": {"notes": ["Aligned by the mean electrostatic potential, HSE06's valence-band top lies 0.18 eV below r²SCAN+rVV10's, and its conduction-band bottom 0.17 eV above r²SCAN+rVV10's, whose gap is 0.84 eV with the supercell's settings. Unless it is said below, a deep level stays put while those edges move, so its depth changes by that edge's shift.", "The level (0/−1) is shallow: no deeper state of its hole was found by a search that began in PBEsol, and a hydrogen-like model with a calculated band mass of 0.28 free-electron masses binds it by roughly 0.043 eV.", "At a charge of −1, it has 3 In at 2.60 Å, where Se had 3 In at 2.64 Å.", "With the Fermi level at the valence-band top, the formation energy is 1.85 eV at a charge of +1. By these runs that charge is never stable, and in a larger cell the defect may not keep it.", "The remaining notes are on the crystal's structure and ground state.", "At its size, the gap in r²SCAN+rVV10 is typically 20 to 40% too narrow, by our tests, and can be under half the real one."]}, "run_times": {"this_property": ["Our DFT code, r²SCAN single point, 2 runs (8 atoms): 5 s (72 k-points) and 9 s (243 k-points) on 4 vCPUs (Intel Xeon 6975P-C).", "Our DFT code, r²SCAN single point with band energies, 3 runs (8 atoms): from 6 s (98 k-points, bands at 4 k-points) to 9 s (128 k-points, bands at 78 k-points) on 4 vCPUs, summing to 23 s.", "Our DFT code, HSE06 single point (8 atoms, 98 k-points): 26 s on 16 vCPUs (AMD EPYC).", "Our DFT code, r²SCAN DFPT Γ-point phonons, permittivity and Born charges with their ground state (8 atoms, 128 k-points, 128-point k-mesh for the density and further k-points of its own for the field's response): 24 s on 16 vCPUs (AMD EPYC).", "pydefect, finite-size charge corrections, 6 runs: 2 to 3 s each on 4 vCPUs (Intel Xeon), summing to 13 s.", "Its runs, timed or not, include those on the perfect crystal, and any on an element, but not those behind its hull of competing phases."]}}